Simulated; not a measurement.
{"formula": "FeCoB", "space_group": "Pmma", "property": "relaxed structure and formation energy", "method": {"name": "r²SCAN", "program": "dft", "known_error": "On magnetic metals in our tests, it missed measured formation enthalpies by 0.08 eV per atom and volumes by 2% on average. Its competing phases and elements may have used any of our builds. Put on one zero, their energies agreed within 0.13 meV per atom in nine of ten, but about one magnetic run in fifty ended in another state."}, "notes": ["A learned potential took the relaxation's first steps, and DFT finished it. No distortion of lower symmetry was looked for, except any that an order of spins or orbitals brings, so the crystal may be unstable against one.", "The hull is built from a list of measured and predicted phases of these elements, in the same method. Most of those were relaxed by a learned potential and then loosely by DFT, which in a few left the potential's cell as it was.", "In our tests the cohesive energies of 22 transition metals missed by 0.4 eV per atom on average, and a compound carries its elements' errors in proportion.", "The states at the Fermi level are averaged over about 0.1 eV.", "A label such as Fe1 counts that element's sites, in the structure's order.", "r²SCAN puts the magnetic metals Cr, Fe and Co too low in energy beside many of their compounds, so one that has been made can seem unstable, most of all where that element is among its competing phases. In our tests, the formation energies of CoSb, Co₂P, Zr₂Co, HfCo₂, FeGe, FeSi and Cr₃Si lay about 0.1 to 0.2 eV per atom above measured ones, but those of Pt's alloys with Cr or Fe (CrPt₃, FePt, FePt₃ and Fe₃Pt) lay about as far below.", "r²SCAN can give a metal moments that are too large, or that the real one lacks, and can choose the wrong order."], "values": {"formation_energy_eV_per_atom": -0.24, "energy_above_hull_meV_per_atom": 18, "cohesive_energy_eV_per_atom": 5.43, "band_gap_eV": 0.0, "states_at_fermi_level_per_eV_per_atom": 0.48, "unenhanced_sommerfeld_coefficient_mJ_per_K2_per_mol_of_atoms": 1.12, "density_g_per_cm3": 7.68, "volume_Å3_per_atom": 9.05, "magnetic_order": "ferromagnetic", "kind_of_order_is_decided_in_this_method": true, "net_moment_μB_per_formula_unit": 3.99, "dimensions_of_bonding": 3, "is_polar": false, "nearest_neighbours_Å": {"B–B": 1.84, "Co–B": 2.05, "Fe–B": 2.16}, "neighbours": {"Fe1": "5 B (4 at 2.23 and 1 at 2.31 Å), 6 Co (2 at 2.45 and 4 at 2.49 Å) and 6 Fe (2 at 2.88, 2 at 2.94 and 2 at 2.95 Å)", "Fe2": "5 B (2 at 2.16, 2 at 2.19 and 1 at 2.38 Å), 6 Co (2 at 2.48, 2 at 2.49 and 2 at 2.57 Å) and 5 Fe at 2.70 to 2.95 Å", "Co1": "4 B (2 at 2.05 and 2 at 2.14 Å), 6 Fe (2 at 2.45 and 4 at 2.48 Å) and 2 Co at 2.53 Å [CoB₄ tetrahedron, angles 89 to 118°]", "Co2": "3 B (2 at 2.06 and 1 at 2.17 Å), 6 Fe (4 at 2.49 and 2 at 2.57 Å) and 3 Co (1 at 2.50, 1 at 2.53 and 1 at 2.55 Å)", "B1": "6 Co (2 at 2.05 and 4 at 2.06 Å) and 3 Fe (1 at 2.31 and 2 at 2.38 Å)", "B2": "1 B at 1.84 Å, 2 Co at 2.14 and 2.17 Å and 6 Fe (2 at 2.16, 2 at 2.19 and 2 at 2.23 Å)"}, "lowest_mixture_of_other_formulas": [{"formula": "CoB", "space_group": "Pnma", "share_of_atoms": 0.4, "formation_energy_eV_per_atom": -0.287, "structure_is_from": "the Materials Project"}, {"formula": "Fe3B2", "space_group": "P4/mbm", "share_of_atoms": 0.333, "formation_energy_eV_per_atom": -0.254, "structure_is_from": "OQMD"}, {"formula": "FeCo", "space_group": "Pm-3m", "share_of_atoms": 0.267, "formation_energy_eV_per_atom": -0.219, "structure_is_from": "the Materials Project"}], "energy_above_that_mixture_meV_per_atom": 18}, "structure": {"cell": {"a": 9.835, "b": 2.883, "c": 5.747}, "sites": [["Fe", "2e", 0.25, 0, 0.1551], ["Fe", "4i", 0.046, 0, 0.7791], ["Co", "2f", 0.25, 0.5, 0.8111], ["Co", "4j", 0.1206, 0.5, 0.4306], ["B", "2e", 0.25, 0, 0.5574], ["B", "4j", 0.0871, 0.5, 0.0581]], "relaxed_in": "r²SCAN", "before_relaxation": {"source": "a calculated one from the Alexandria database", "space_group": "Pmma", "cell": {"a": 9.84, "b": 2.87, "c": 5.761}, "sites": [["Fe", "2e", 0.25, 0, 0.159], ["Fe", "4i", 0.0445, 0, 0.7902], ["Co", "2f", 0.25, 0.5, 0.8137], ["Co", "4j", 0.1191, 0.5, 0.4367], ["B", "2e", 0.25, 0, 0.562], ["B", "4j", 0.0883, 0.5, 0.0597]]}}, "notes_on_the_results": {"notes": ["The formation energy is relative to ferromagnetic bcc Fe, ferromagnetic fcc Co (lower in r²SCAN than its usual form) and α-rhombohedral B.", "Another structure of this formula, one from the Materials Project in space group Fmmm, lies 28 meV per atom above the crystal."]}, "run_times": {"relaxation_and_ground_state": ["The learned potential PET-OMat, first guess at the structure, which DFT may not use (18 atoms): 11 s on 4 vCPUs (AMD EPYC).", "r²SCAN single point, 2 runs (18 atoms): 15 s (270 k-points, light settings) and 19 s (60 k-points, spin-polarised) on 4 vCPUs (AMD EPYC).", "r²SCAN single point, 43 runs (spin-polarised): from 12 s (18 atoms, 270 k-points, light settings) to 78 s (36 atoms, 288 k-points) on 16 vCPUs, summing to 21 min.", "r²SCAN relaxation, 4 runs (spin-polarised): from 27 s (18 atoms, 240 k-points, 7 steps) to 75 s (18 atoms, 240 k-points, 12 steps) on 16 vCPUs (AMD EPYC), summing to 3.5 min.", "r²SCAN single point with band energies (18 atoms, 560 k-points, bands at 251 k-points, spin-polarised): 44 s on 16 vCPUs (AMD EPYC).", "Together these used 6.8 vCPU-hours."]}}